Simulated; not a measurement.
{"formula": "K3MoF6", "space_group": "Fm-3m", "property": "magnetic ground state among collinear orders", "method": {"name": "r²SCAN+U (U = 2.7 eV on Mo)", "program": "dft", "known_error": "On oxides and halides with a U in our tests, it told rightly whether a magnet has a net moment or is an antiferromagnet in 158 of 184, missed measured ordered moments by 0.3 μB on average, and gave an order to 10 of 11 that really have none."}, "notes": ["The moments are spins alone, and a site's is that within a sphere whose radius is about 0.4 of its atom's shortest bond. That holds only a third to three quarters of a 4d or 5d ion's spin.", "A real form can lie above another if it is made at high pressure or temperature. DFT can also misrank two forms, as r²SCAN puts rutile above anatase, and hcp Co above bcc.", "The gap in r²SCAN+U may be too narrow, but a U on Mo or W can also open a gap in a crystal that is really a metal."], "caution": "Some of these results are doubtful; see the notes after them.", "values": {"magnetic_order": "ferromagnetic", "kind_of_order_is_decided_in_this_method": false, "net_moment_μB_per_formula_unit": 3.0, "magnetisation_T": 0.19, "site_moments_μB": {"Mo": 1.73, "F": 0.03}, "list_of_orders": [{"order": "spins opposed in 2/3 of the Mo–Mo pairs at 6.38 Å", "energy_meV_per_magnetic_atom": -0.2}, {"order": "spins opposed in half of the Mo–Mo pairs at 6.38 Å", "energy_meV_per_magnetic_atom": -0.1}, {"order": "parallel spins", "energy_meV_per_magnetic_atom": 0}, {"order": "no moments", "energy_meV_per_magnetic_atom": 3873}]}, "structure": {"cell": {"a": 9.022}, "sites": [["K", "4a", 0, 0, 0], ["K", "8c", 0.25, 0.25, 0.25], ["Mo", "4b", 0.5, 0.5, 0.5], ["F", "24e", 0.2725, 0, 0]], "relaxed_in": "r²SCAN+U (U = 2.7 eV on Mo)", "starting_structure": "a calculated one from the Materials Project"}, "ground_state": {"method": "r²SCAN+U", "program": "dft", "energy_above_hull_meV_per_atom": 55}, "notes_on_the_results": {"notes": ["By their coarse meshes of k-points, the list's energies can be several meV off.", "The lowest orders that were compared lie within 1 meV per magnetic atom of each other, so in this method the crystal would order only below about 10 K, if at all, unless other pairs of spins couple more strongly.", "The crystal lies 55 meV per atom above another structure of this formula, one from our own calculations in space group P2_1/c.", "The magnetic order is undecided, since the lowest states are too close to rank with confidence. One of them has opposed spins and no net moment, and the values are for another.", "No state is clearly lower than this one, of those found from four collinear starts. The list's distances and energies, per Mo, are from rougher runs with fewer k-points, on the structure relaxed from parallel spins. With the full k-points, and relaxed only where that promised a gain, the best other state lies 0.1 meV per Mo lower. That is so slight that parallel spins are shown by convention. The gap depends on the order: in r²SCAN+U and on the same k-points, another state, with opposed spins and no net moment, has a gap that is 0.08 eV wider. In the list, the state at +3873 is a metal."]}}